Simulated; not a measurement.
{"formula": "TaCl4F", "space_group": "I-4", "property": "lattice thermal conductivity", "of": {"temperature_K": 600}, "method": {"name": "the phonons' Boltzmann equation with three-phonon, four-phonon and isotope scattering, and wave-like tunnelling between branches, on forces from r²SCAN+rVV10", "program": "The DFT code, phono3py 4.13 and FourPhonon 1.3, with our own scripts for the force constants", "known_error": "In our tests near 300 K, some in PBEsol, crystals that were too anharmonic for this method or had imaginary modes came out at 0.3 to 4 times the measured value."}, "notes": ["An element's sites are numbered in the order in which the structure lists them.", "Wavevectors q are in the reciprocal axes of the conventional cell. After ≡ comes the shortest equivalent one.", "The values leave out spin–orbit coupling.", "The remaining notes are on the crystal's structure and ground state.", "In a crystal of molecules, the gap in r²SCAN+rVV10 was typically 35 to 45% narrower than by G₀W₀ in our tests."], "caution": "Some of these results are doubtful; see the notes after them.", "values": {"conductivity_W_per_m_K": null}, "structure": {"cell": {"a": 12.496, "c": 7.98}, "sites": [["Ta", "8g", 0.0476, 0.227, 0.0314], ["Cl", "8g", 0.042, 0.1701, 0.3066], ["Cl", "8g", 0.0368, 0.2336, 0.743], ["Cl", "8g", 0.0604, 0.6299, 0.0709], ["Cl", "8g", 0.1921, 0.7085, 0.4519], ["F", "8g", 0.0825, 0.8751, 0.0085]], "relaxed_in": "r²SCAN+rVV10", "starting_structure": "a measured one from the Crystallography Open Database"}, "ground_state": {"method": "r²SCAN+rVV10", "program": "dft", "energy_above_hull_meV_per_atom": 0, "magnetic_order": "none"}, "notes_on_the_results": {"notes": ["The conductivity isn't settled, since at 600 K the calculated widths of its phonons are on average 22.9% of their frequencies, counting none as over 100%, and we trust this perturbation theory only up to 8%. Without four-phonon scattering, whose calculated rates are unsure once they are so high, the mean width would be 8.2%. The fitted force constants give no imaginary phonon.", "Much of the heat would pass by tunnelling between modes, which this method overestimates in a crystal of weakly bound layers, chains or molecules. The solution itself came to 0.32 W/(m K), as a mean over directions. That and the figures below may be far off, and count as no values. In our tests, crystals that were too anharmonic mostly came out at 0.4 to 0.9 times their measured conductivities, but CuI at 4 times. The force constants were fitted to the forces in 70 randomly displaced supercells, with Born charges found by perturbation theory with r²SCAN.", "By direction, the solution came to 0.33 W/(m K) in the plane of a and b, and 0.29 along c. The lowest isn't settled, since much of it is tunnelling between modes, which this method overestimates across weakly bound layers or chains. The middle principal value, 0.33, may be too high, since 87% of it is tunnelling between modes, which this method overestimates across weakly bound chains or molecules.", "The heat capacity is 1.55 MJ/(m³ K). In displacements as large as classical thermal motion's, the cubic forces are 25% of the harmonic ones. The strongest bonds set that figure, which says little of a loosely held atom. Over all the modes, most of which carry little heat, the phonons' widths are on average 22.9% of their frequencies, and would be 8.2% without four-phonon scattering. Four-phonon collisions make 42% of the scattering of those that carry the heat.", "Half of the heat is carried by phonons below 16 cm⁻¹, and nine tenths below 364, in a spectrum that reaches 556 and whose widest gap runs from 428 to 502. Half is carried by free paths of over 2.1 nm, in modes that hold 0.40% of the heat capacity. Half is carried by phonons that are faster than 1.2 km/s, and half by those that live longer than 1.8 ps. These medians follow whichever modes still carry the heat, so more scattering can raise them.", "By frequency, in steps of 50 cm⁻¹ from zero, the shares of the heat are 77, 4, 4, 1, 1, 1, 1, 5 and 3%, with 4% above 450. By branch, counted from the lowest at each wavevector, the first 6 carry 25, 28, 18, 1, 1 and 1%, and the other 66 together 25%.", "These are the 8 modes with the largest shares of the heat on this mesh of 350 wavevectors, each with its number of equivalent wavevectors, its frequency, speed and lifetime, and their joint share: branch 3 at q = (1/5, 0, 0), ×4, 12 cm⁻¹, 2.2 km/s, 3.8 ps, 6.2%; branch 1 at q = (1/5, 0, 0), ×4, 5 cm⁻¹, 1.4 km/s, 8.7 ps, 6.0%; branch 2 at q = (1/5, 0, 0), ×4, 8 cm⁻¹, 1.6 km/s, 7.2 ps, 5.7%; branch 2 at q = (1/5, 0, 1/7), ×8, 11 cm⁻¹, 1.3 km/s, 4.7 ps, 4.9%; branch 3 at q = (1/5, 0, 1/7), ×8, 17 cm⁻¹, 1.8 km/s, 1.5 ps, 3.0%; branch 2 at q = (1/5, 1/5, 1/7), ×8, 12 cm⁻¹, 1.4 km/s, 3.0 ps, 3.0%; branch 3 at q = (1/5, 1/5, 0), ×4, 17 cm⁻¹, 1.9 km/s, 2.5 ps, 2.7%; branch 1 at q = (1/5, 0, 1/7), ×8, 9 cm⁻¹, 1.1 km/s, 4.0 ps, 2.7%. The modes nearest Γ also stand for the longer waves that the mesh misses, so their shares, and those of the lowest frequencies, depend on the mesh. The four-phonon rates are sampled at random, so the lifetime and share of a mode that is scattered mostly that way can be far off.", "It would be 14% higher without four-phonon scattering, the same with one isotope of each element, and the same by relaxation times. Tunnelling between modes gives 87% of it, or 0.28 W/(m K), which is left out of the shares of the heat above. Our own correction for the longest sound waves, which phono3py's mesh samples poorly, gives 2% of the conductivity. In grains of 100 nm, whose walls scatter every phonon, it is 0.32 W/(m K), or 100% as much. That includes 0.28 W/(m K) of tunnelling, which was calculated again with the walls' scattering added to the modes' widths. Of the heat in those grains, tunnelling aside, half is carried below 17 cm⁻¹ and nine tenths below 369, and the lowest three branches carry 71%. Tunnelling isn't calculated again for the mean values without four-phonon scattering and with one isotope of each element, but is held at 0.28 W/(m K).", "By the fitted force constants, the lowest optical mode at Γ is 30 cm⁻¹, moving the atoms mostly along c, with 62% of its kinetic energy on Cl (25% on Cl4 and 14% on Cl2) and 37% on Ta; and the lowest mode of the waves that double the cell, at the zone-boundary point q = (0, 0, 1) ≡ (1, 0, 0), is 13 cm⁻¹, with 67% of its kinetic energy on Cl (27% on Cl4 and 17% on Cl2) and 32% on Ta. Under 40 cm⁻¹ the fit can be off by tens of cm⁻¹, and can hide a weak instability. A mode can be low because its atoms are heavy, so these shares needn't show which atom is held most loosely.", "At 600 K its phonons are strongly damped. Heat then also shifts their frequencies, which is left out, and can change the value by a third or more.", "In its harmonic spectrum, by frozen waves, a mode at Γ or on the zone's boundary is too soft, beside the calculation's noise, to be sure of its frequency or that it's real.", "The remaining notes are on the crystal's structure and ground state.", "The crystal's relaxation moved far from the starting structure."]}, "run_times": {"this_property": ["Drawing of randomly displaced supercells: 2 s on 4 vCPUs (AMD EPYC).", "r²SCAN+rVV10 single point, 72 runs: from 9 s (96 atoms, 2 k-points) to 70 s (120 atoms, 4 k-points) on 16 vCPUs, summing to 26 min.", "r²SCAN+rVV10 single point, 2 runs (72 atoms, 1 k-point): 27 to 32 s each on 4 vCPUs (Intel Xeon).", "r²SCAN DFPT permittivity and Born charges with their ground state (24 atoms, 3×3×3 k-mesh, further k-points of its own for the field's response): 32 s on 16 vCPUs (Intel Xeon).", "phono3py and FourPhonon, phonon Boltzmann transport with three-phonon scattering and randomly sampled four-phonon processes, after a fit of force constants to given forces (24 atoms, 350 three-phonon q-points): 5.8 min on 16 vCPUs (AMD EPYC).", "Together these used 8.7 vCPU-hours."]}}